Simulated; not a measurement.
{"formula": "BiZn2IrO8", "space_group": "Cmmm", "property": "dielectric response", "method": {"name": "r²SCAN perturbation theory, at 0 K", "program": "dft", "known_error": "In our tests against measurements, in r²SCAN, electronic permittivities were typically 5% off (81 crystals)."}, "notes": ["HSE06, or a U, can also open a gap in a crystal that is really a metal, and an insulator's response then doesn't apply to it.", "The remaining notes are on the crystal's structure and ground state.", "The ground state's two gaps alone don't show whether spin–orbit coupling has inverted the bands."], "caution": "The crystal's structure or ground state is in some doubt; see the notes after the results.", "structure": {"cell": {"a": 6.494, "b": 6.622, "c": 6.436}, "sites": [["Bi", "2a", 0, 0, 0], ["Zn", "4l", 0, 0.5, 0.249], ["Ir", "2d", 0, 0, 0.5], ["O", "4g", 0.3123, 0, 0], ["O", "4h", 0.2794, 0, 0.5], ["O", "8n", 0, 0.1942, 0.2752]], "relaxed_in": "r²SCAN", "starting_structure": "a calculated one from the Alexandria database"}, "values": {"static_permittivity": null, "electronic_permittivity": null, "ionic_permittivity": null, "refractive_index": null, "principal_refractive_indices": null, "birefringence": null, "reflectance_below_the_gap": null, "electronic_polarisability_Å3_per_formula_unit": null, "static_permittivity_tensor": null, "electronic_permittivity_tensor": null, "born_charges_e": null, "infrared_active_frequencies_cm-1": null, "permittivity_that_each_adds": null, "other_optical_frequencies_cm-1": null, "highest_polar_longitudinal_frequency_cm-1": null}, "ground_state": {"method": "r²SCAN", "program": "dft", "energy_above_hull_meV_per_atom": 81, "magnetic_order": "none"}, "notes_on_the_results": {"notes": ["No permittivity is given. In r²SCAN the crystal has no gap, so it screens a steady field completely.", "The crystal has no gap in r²SCAN, and a separate run found one of 0.32 eV in HSE06. In our tests on eight semiconductors of Ru or Ir, HSE06's gaps were 0.3 eV wider than measured on average, and r²SCAN's were the nearer in six. Band gap in HSE06, with spin–orbit coupling: 0.42 eV, against 0.32 eV without it. With it the least direct gap is 0.88 eV.", "The remaining notes are on the crystal's structure and ground state.", "The ground state's bands, in r²SCAN, touch or overlap only slightly, and that functional can close a real gap."]}}